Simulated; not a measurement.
{"material": "amorphous Tm₂O₃ on 3C-SiC", "family": "amorphous insulators on silicon, germanium and other cubic channels", "design": {"channel": "3C-SiC", "host": "Tm", "guest": null, "share": 0.4, "nitrogen": 0}, "what": "one periodic stack of amorphous Tm₂O₃ and 3C-SiC(001), with two interfaces", "formula": "Tm32C60O68Si70", "method": "A stack is periodic, with two abrupt interfaces on 3C-SiC(001), and has no native oxide, interlayer, hydrogen or fixed charge. Both of the channel's faces end in Si. The insulator has just enough extra anions to take the electrons of the faces' cut bonds. The insulator was melted and quenched between the faces by the learned potential PET-MAD, with every mass set to 25 u, under restraints that keep the channel whole, its back bonds free of anions, the anions apart and the film unpolarised. Then r²SCAN relaxed it for up to about eight steps at one k-point, with the channel's inner planes held, and lined up the two sides by the potentials at their atoms. The insulator's edges are medians over 6 cells of the glass alone, which PET-MAD quenched and r²SCAN relaxed. They are from PBE0 with 1/ε∞ of exact exchange, in one snapshot of PET-MAD's zero-point and 300 K vibrations. The channel's edges are HSE06's at r²SCAN's lattice, with the valence edge raised as spin–orbit coupling raises r²SCAN's. The code is our DFT code, but for the channel's lattice and spin–orbit shift and the glass's ε∞, which are VASP's.", "check_against_measurements": {"summary": "This method failed its check, against internal photoemission from one group on 12 channels and photoemission from seven groups on silicon. Between channels, a change in the insulator's conduction edge over the channel's valence edge was 0.68 eV off (root mean square), where 0.5 was allowed and predicting no change gives 0.70. A change of insulator was 0.69 eV off for electrons, against 0.64, and 0.87 for holes, against 0.92. Without silica, both were about twice as far off as predicting no change. Against internal photoemission, the conduction edges of insulators other than silica lay 0.5 eV too low on silicon, on average, and 0.5 eV too high on germanium. Barriers for holes were 0.7 eV too high on average, and Al₂O₃'s and HfO₂'s on silicon 0.9 to 2.3 eV too high. Nine of the alloy channels weren't compared, SiGe among them. The channel's gap, which the barrier for electrons subtracts, is unchecked, as are the density, the permittivity and the bonds.", "properties": {}}, "known_limit": "Where our DFT code holds a lanthanide's 4f shell in the core, it uses pslibrary's PAW files with an added f projector. That projector was set by agreement with VASP, so a repeat in VASP isn't wholly independent.", "caveats": ["The potential feels no long-range field, and it sets where the ions near the interface end up, and so the interface's dipole. Melting eight pairs again in r²SCAN moved their mean barriers by up to 0.7 eV, and the standard errors leave that out.", "A stack has a gap if r²SCAN gives it over 0.3 eV at its one k-point. The others are averaged in, and the mean is unsound if they are the majority.", "The learned potential treated Tm as Lu. DFT has Tm with its 4f shell in the core, so the edges leave out any 4f levels.", "By our own rule, a cell is partly crystallised if its cations' strongest Bragg peak is over half a perfect crystal's. Glassy ones have 0.15 to 0.4 of it, and some lie between.", "The hybrid's gaps of these glasses can miss those of real films by about 2 eV either way. Silica's is 9.9 eV against a measured 8.9 (Afanas'ev and Stesmans, 2000)."], "this_stack": {"electron_barrier_ev": 2.754, "hole_barrier_ev": 0.682, "r2scan_gap_at_one_k_point_ev": 2.39}, "mean_of_all_stacks": {"electron_barrier_ev": 2.853, "hole_barrier_ev": 0.583, "percent_with_a_gap": 100.0}, "partly_crystallised": false, "strongest_bragg_peak_of_the_cations": 0.365, "mean_atom_of_the_channel_faces": {"bonds_to_insulator_anions": 2.05, "bonds_to_insulator_cations": 0.0, "bonds_along_the_face": 0.0, "share_with_under_four_bonds": 0.0}, "largest_force_left_ev_angstrom": 0.262, "quench_ps": 13.8, "structure_from_learned_potential": {"lattice_angstrom": [[8.708, 4.354, 0.0], [-4.354, 8.708, 0.0], [0.0, 0.0, 29.16]], "sites_fractional": [["Si", 0.9677, 0.0031, 0.4522], ["Si", 0.3234, 0.1159, 0.4554], ["Si", 0.2065, 0.4015, 0.443], ["Si", 0.4818, 0.4929, 0.44], ["Si", 0.406, 0.803, 0.4446], ["Si", 0.6848, 0.8961, 0.4424], ["Si", 0.604, 0.1986, 0.4382], ["Si", 0.9013, 0.3125, 0.4587], ["Si", 0.7685, 0.5998, 0.4551], ["Si", 0.1245, 0.7005, 0.4531], ["C", 0.2558, 0.2462, 0.411], ["C", 0.349, 0.957, 0.4136], ["C", 0.4472, 0.652, 0.4079], ["C", 0.5471, 0.3489, 0.4056], ["C", 0.6476, 0.0452, 0.4058], ["C", 0.7439, 0.744, 0.4118], ["C", 0.8494, 0.4575, 0.4174], ["C", 0.9445, 0.1549, 0.4136], ["C", 0.0478, 0.851, 0.4179], ["C", 0.1536, 0.5556, 0.4104], ["Si", 0.0983, 0.198, 0.3752], ["Si", 0.197, 0.9036, 0.3758], ["Si", 0.2976, 0.6016, 0.3712], ["Si", 0.3973, 0.297, 0.3709], ["Si", 0.495, 0.9998, 0.3716], ["Si", 0.5991, 0.6983, 0.3716], ["Si", 0.7041, 0.4026, 0.3735], ["Si", 0.8031, 0.1014, 0.3725], ["Si", 0.9002, 0.7972, 0.3753], ["Si", 0.9982, 0.503, 0.3754], ["C", 0.15, 0.05, 0.336], ["C", 0.45, 0.15, 0.336], ["C", 0.35, 0.45, 0.336], ["C", 0.65, 0.55, 0.336], ["C", 0.55, 0.85, 0.336], ["C", 0.85, 0.95, 0.336], ["C", 0.75, 0.25, 0.336], ["C", 0.05, 0.35, 0.336], ["C", 0.95, 0.65, 0.336], ["C", 0.25, 0.75, 0.336], ["Si", 0.0, 0.0, 0.2986], ["Si", 0.3, 0.1, 0.2986], ["Si", 0.2, 0.4, 0.2986], ["Si", 0.5, 0.5, 0.2986], ["Si", 0.4, 0.8, 0.2986], ["Si", 0.7, 0.9, 0.2986], ["Si", 0.6, 0.2, 0.2986], ["Si", 0.9, 0.3, 0.2986], ["Si", 0.8, 0.6, 0.2986], ["Si", 0.1, 0.7, 0.2986], ["C", 0.25, 0.25, 0.2613], ["C", 0.35, 0.95, 0.2613], ["C", 0.45, 0.65, 0.2613], ["C", 0.55, 0.35, 0.2613], ["C", 0.65, 0.05, 0.2613], ["C", 0.75, 0.75, 0.2613], ["C", 0.85, 0.45, 0.2613], ["C", 0.95, 0.15, 0.2613], ["C", 0.05, 0.85, 0.2613], ["C", 0.15, 0.55, 0.2613], ["Si", 0.1, 0.2, 0.224], ["Si", 0.2, 0.9, 0.224], ["Si", 0.3, 0.6, 0.224], ["Si", 0.4, 0.3, 0.224], ["Si", 0.5, 1.0, 0.224], ["Si", 0.6, 0.7, 0.224], ["Si", 0.7, 0.4, 0.224], ["Si", 0.8, 0.1, 0.224], ["Si", 0.9, 0.8, 0.224], ["Si", 1.0, 0.5, 0.224], ["C", 0.15, 0.05, 0.1866], ["C", 0.45, 0.15, 0.1866], ["C", 0.35, 0.45, 0.1866], ["C", 0.65, 0.55, 0.1866], ["C", 0.55, 0.85, 0.1866], ["C", 0.85, 0.95, 0.1866], ["C", 0.75, 0.25, 0.1866], ["C", 0.05, 0.35, 0.1866], ["C", 0.95, 0.65, 0.1866], ["C", 0.25, 0.75, 0.1866], ["Si", 0.0, 0.0, 0.1493], ["Si", 0.3, 0.1, 0.1493], ["Si", 0.2, 0.4, 0.1493], ["Si", 0.5, 0.5, 0.1493], ["Si", 0.4, 0.8, 0.1493], ["Si", 0.7, 0.9, 0.1493], ["Si", 0.6, 0.2, 0.1493], ["Si", 0.9, 0.3, 0.1493], ["Si", 0.8, 0.6, 0.1493], ["Si", 0.1, 0.7, 0.1493], ["C", 0.25, 0.25, 0.112], ["C", 0.35, 0.95, 0.112], ["C", 0.45, 0.65, 0.112], ["C", 0.55, 0.35, 0.112], ["C", 0.65, 0.05, 0.112], ["C", 0.75, 0.75, 0.112], ["C", 0.85, 0.45, 0.112], ["C", 0.95, 0.15, 0.112], ["C", 0.05, 0.85, 0.112], ["C", 0.15, 0.55, 0.112], ["Si", 0.1008, 0.1996, 0.0752], ["Si", 0.1994, 0.9005, 0.072], ["Si", 0.2966, 0.6038, 0.0761], ["Si", 0.402, 0.2978, 0.0753], ["Si", 0.4991, 0.001, 0.072], ["Si", 0.5976, 0.7023, 0.0756], ["Si", 0.6991, 0.3992, 0.0772], ["Si", 0.7984, 0.1001, 0.0734], ["Si", 0.9032, 0.8027, 0.0739], ["Si", 0.0001, 0.5024, 0.0775], ["C", 0.1551, 0.0555, 0.0332], ["C", 0.4567, 0.1542, 0.0325], ["C", 0.3481, 0.4517, 0.042], ["C", 0.6495, 0.5471, 0.0412], ["C", 0.5422, 0.847, 0.0343], ["C", 0.8531, 0.9513, 0.0333], ["C", 0.747, 0.257, 0.0375], ["C", 0.0468, 0.3553, 0.0412], ["C", 0.9532, 0.6468, 0.0387], ["C", 0.2424, 0.7456, 0.0348], ["Si", 0.9994, 0.0344, 0.9955], ["Si", 0.3023, 0.1266, 0.9946], ["Si", 0.1984, 0.404, 0.0076], ["Si", 0.4958, 0.5031, 0.0072], ["Si", 0.3923, 0.7762, 0.995], ["Si", 0.6992, 0.8778, 0.9997], ["Si", 0.6057, 0.2304, 0.9943], ["Si", 0.8972, 0.3156, 0.0048], ["Si", 0.8009, 0.5916, 0.0074], ["Si", 0.0957, 0.6768, 0.9958], ["O", 0.66, 0.1969, 0.9434], ["O", 0.2833, 0.3679, 0.7094], ["Tm", 0.5816, 0.7657, 0.5558], ["O", 0.4919, 0.5072, 0.7873], ["Tm", 0.1478, 0.1264, 0.8944], ["O", 0.033, 0.6169, 0.8554], ["O", 0.7557, 0.7246, 0.9781], ["O", 0.2782, 0.7535, 0.477], ["O", 0.0757, 0.3454, 0.4713], ["O", 0.2089, 0.179, 0.6049], ["O", 0.3335, 0.6122, 0.8709], ["O", 0.2075, 0.9613, 0.8542], ["O", 0.8813, 0.3509, 0.5172], ["O", 0.1524, 0.447, 0.5634], ["Tm", 0.8015, 0.0937, 0.7383], ["O", 0.6527, 0.4971, 0.6945], ["O", 0.4937, 0.5622, 0.5572], ["O", 0.6865, 0.9498, 0.9516], ["Tm", 0.794, 0.1027, 0.5368], ["O", 0.9985, 0.3169, 0.8809], ["Tm", 0.4168, 0.1307, 0.5839], ["O", 0.1592, 0.5314, 0.9749], ["O", 0.5389, 0.819, 0.8261], ["Tm", 0.2561, 0.659, 0.557], ["O", 0.3478, 0.4493, 0.4717], ["O", 0.5884, 0.75, 0.6336], ["Tm", 0.6552, 0.4086, 0.537], ["O", 0.6069, 0.2089, 0.5576], ["O", 0.2325, 0.2732, 0.9761], ["O", 0.0307, 0.727, 0.9473], ["Tm", 0.4822, 0.1947, 0.8991], ["Tm", 0.8406, 0.3902, 0.6612], ["O", 0.6025, 0.2149, 0.7419], ["O", 0.0423, 0.98, 0.9451], ["O", 0.0442, 0.2943, 0.6707], ["O", 0.8606, 0.9939, 0.8625], ["Tm", 0.4316, 0.1998, 0.6985], ["O", 0.0651, 0.6402, 0.4992], ["O", 0.3439, 0.082, 0.9429], ["O", 0.4325, 0.3194, 0.6307], ["Tm", 0.494, 0.0038, 0.7923], ["Tm", 0.1901, 0.4521, 0.8564], ["O", 0.4422, 0.7336, 0.7148], ["Tm", 0.5439, 0.6164, 0.8474], ["Tm", 0.5283, 0.5216, 0.6313], ["O", 0.6702, 0.9262, 0.7535], ["Tm", 0.3259, 0.5598, 0.7426], ["O", 0.0058, 0.0668, 0.501], ["O", 0.8397, 0.8244, 0.6753], ["O", 0.6151, 0.5283, 0.4707], ["O", 0.7385, 0.4744, 0.5986], ["Tm", 0.7701, 0.8379, 0.8157], ["O", 0.7102, 0.4228, 0.8548], ["Tm", 0.6998, 0.9594, 0.6396], ["O", 0.9369, 0.152, 0.5859], ["O", 0.8129, 0.9457, 0.4737], ["O", 0.1586, 0.464, 0.7867], ["Tm", 0.6629, 0.7174, 0.7146], ["O", 0.2986, 0.2712, 0.8718], ["O", 0.944, 0.1849, 0.9752], ["O", 0.7333, 0.2394, 0.4702], ["O", 0.9069, 0.4489, 0.7326], ["O", 0.5893, 0.1271, 0.8431], ["O", 0.2654, 0.1208, 0.5072], ["O", 0.1403, 0.691, 0.7277], ["O", 0.7944, 0.6394, 0.5089], ["Tm", 0.8021, 0.2053, 0.8572], ["O", 0.7557, 0.6397, 0.7791], ["O", 0.3314, 0.0528, 0.746], ["O", 0.024, 0.0895, 0.7286], ["O", 0.716, 0.9302, 0.5699], ["O", 0.9655, 0.8402, 0.7816], ["Tm", 0.0359, 0.0928, 0.648], ["O", 0.8541, 0.2415, 0.789], ["Tm", 0.2066, 0.7787, 0.8919], ["Tm", 0.8568, 0.8611, 0.918], ["O", 0.8494, 0.4572, 0.9739], ["O", 0.5491, 0.8446, 0.4749], ["O", 0.4839, 0.0316, 0.6476], ["O", 0.759, 0.7033, 0.8789], ["Tm", 0.8727, 0.5166, 0.8916], ["O", 0.3085, 0.6093, 0.6332], ["O", 0.3871, 0.848, 0.5727], ["O", 0.072, 0.7372, 0.5861], ["O", 0.9881, 0.5282, 0.636], ["Tm", 0.0334, 0.7289, 0.6579], ["O", 0.3225, 0.8323, 0.95], ["O", 0.5264, 0.3724, 0.9752], ["O", 0.4623, 0.6333, 0.9756], ["Tm", 0.9887, 0.621, 0.7768], ["Tm", 0.3718, 0.8271, 0.6511], ["Tm", 0.6919, 0.4127, 0.769], ["O", 0.8, 0.1412, 0.6677], ["Tm", 0.2064, 0.3989, 0.6349], ["O", 0.1654, 0.912, 0.6691], ["Tm", 0.0983, 0.2326, 0.542], ["Tm", 0.0718, 0.3043, 0.7426], ["O", 0.4812, 0.1542, 0.4714], ["Tm", 0.1463, 0.9215, 0.7464], ["Tm", 0.9535, 0.5623, 0.5607]]}, "structure_after_r2scan": {"lattice_angstrom": [[8.708, 4.354, 0.0], [-4.354, 8.708, 0.0], [0.0, 0.0, 29.16]], "sites_fractional": [["Si", 0.9715, 0.9997, 0.451], ["Si", 0.3264, 0.1106, 0.4527], ["Si", 0.2096, 0.4004, 0.4424], ["Si", 0.4856, 0.493, 0.4398], ["Si", 0.408, 0.8019, 0.4444], ["Si", 0.6867, 0.8956, 0.442], ["Si", 0.6063, 0.199, 0.4382], ["Si", 0.9065, 0.309, 0.4585], ["Si", 0.7729, 0.5981, 0.4553], ["Si", 0.1268, 0.6968, 0.4531], ["C", 0.2579, 0.2451, 0.41], ["C", 0.3522, 0.9544, 0.4123], ["C", 0.4492, 0.6514, 0.4076], ["C", 0.5494, 0.3492, 0.4053], ["C", 0.6491, 0.0452, 0.4057], ["C", 0.7459, 0.7429, 0.4116], ["C", 0.8522, 0.4563, 0.4174], ["C", 0.9468, 0.1528, 0.4131], ["C", 0.0502, 0.8485, 0.4174], ["C", 0.1557, 0.5541, 0.4098], ["Si", 0.0994, 0.1979, 0.3752], ["Si", 0.1983, 0.9022, 0.3757], ["Si", 0.299, 0.6015, 0.3713], ["Si", 0.3993, 0.2972, 0.3709], ["Si", 0.4969, 0.0, 0.3715], ["Si", 0.6005, 0.698, 0.3719], ["Si", 0.7058, 0.403, 0.3738], ["Si", 0.804, 0.1011, 0.3726], ["Si", 0.9012, 0.7967, 0.3755], ["Si", 0.9996, 0.5025, 0.3757], ["C", 0.15, 0.05, 0.336], ["C", 0.45, 0.15, 0.336], ["C", 0.35, 0.45, 0.336], ["C", 0.65, 0.55, 0.336], ["C", 0.55, 0.85, 0.336], ["C", 0.85, 0.95, 0.336], ["C", 0.75, 0.25, 0.336], ["C", 0.05, 0.35, 0.336], ["C", 0.95, 0.65, 0.336], ["C", 0.25, 0.75, 0.336], ["Si", 0.0, 0.0, 0.2986], ["Si", 0.3, 0.1, 0.2986], ["Si", 0.2, 0.4, 0.2986], ["Si", 0.5, 0.5, 0.2986], ["Si", 0.4, 0.8, 0.2986], ["Si", 0.7, 0.9, 0.2986], ["Si", 0.6, 0.2, 0.2986], ["Si", 0.9, 0.3, 0.2986], ["Si", 0.8, 0.6, 0.2986], ["Si", 0.1, 0.7, 0.2986], ["C", 0.25, 0.25, 0.2613], ["C", 0.35, 0.95, 0.2613], ["C", 0.45, 0.65, 0.2613], ["C", 0.55, 0.35, 0.2613], ["C", 0.65, 0.05, 0.2613], ["C", 0.75, 0.75, 0.2613], ["C", 0.85, 0.45, 0.2613], ["C", 0.95, 0.15, 0.2613], ["C", 0.05, 0.85, 0.2613], ["C", 0.15, 0.55, 0.2613], ["Si", 0.1, 0.2, 0.224], ["Si", 0.2, 0.9, 0.224], ["Si", 0.3, 0.6, 0.224], ["Si", 0.4, 0.3, 0.224], ["Si", 0.5, 1.0, 0.224], ["Si", 0.6, 0.7, 0.224], ["Si", 0.7, 0.4, 0.224], ["Si", 0.8, 0.1, 0.224], ["Si", 0.9, 0.8, 0.224], ["Si", 1.0, 0.5, 0.224], ["C", 0.15, 0.05, 0.1866], ["C", 0.45, 0.15, 0.1866], ["C", 0.35, 0.45, 0.1866], ["C", 0.65, 0.55, 0.1866], ["C", 0.55, 0.85, 0.1866], ["C", 0.85, 0.95, 0.1866], ["C", 0.75, 0.25, 0.1866], ["C", 0.05, 0.35, 0.1866], ["C", 0.95, 0.65, 0.1866], ["C", 0.25, 0.75, 0.1866], ["Si", 0.0, 0.0, 0.1493], ["Si", 0.3, 0.1, 0.1493], ["Si", 0.2, 0.4, 0.1493], ["Si", 0.5, 0.5, 0.1493], ["Si", 0.4, 0.8, 0.1493], ["Si", 0.7, 0.9, 0.1493], ["Si", 0.6, 0.2, 0.1493], ["Si", 0.9, 0.3, 0.1493], ["Si", 0.8, 0.6, 0.1493], ["Si", 0.1, 0.7, 0.1493], ["C", 0.25, 0.25, 0.112], ["C", 0.35, 0.95, 0.112], ["C", 0.45, 0.65, 0.112], ["C", 0.55, 0.35, 0.112], ["C", 0.65, 0.05, 0.112], ["C", 0.75, 0.75, 0.112], ["C", 0.85, 0.45, 0.112], ["C", 0.95, 0.15, 0.112], ["C", 0.05, 0.85, 0.112], ["C", 0.15, 0.55, 0.112], ["Si", 0.1, 0.2002, 0.0757], ["Si", 0.1988, 0.9006, 0.0718], ["Si", 0.2967, 0.604, 0.0753], ["Si", 0.4015, 0.2983, 0.0757], ["Si", 0.4987, 0.0009, 0.0719], ["Si", 0.5983, 0.7027, 0.075], ["Si", 0.6995, 0.3986, 0.0772], ["Si", 0.7972, 0.0996, 0.073], ["Si", 0.9019, 0.8021, 0.0729], ["Si", 0.0008, 0.5019, 0.0769], ["C", 0.1509, 0.057, 0.0355], ["C", 0.453, 0.1548, 0.0345], ["C", 0.3494, 0.4512, 0.0424], ["C", 0.6523, 0.5475, 0.042], ["C", 0.541, 0.8478, 0.0333], ["C", 0.8474, 0.9509, 0.0317], ["C", 0.7457, 0.2555, 0.0378], ["C", 0.048, 0.3539, 0.0411], ["C", 0.9547, 0.646, 0.0378], ["C", 0.2426, 0.7473, 0.0331], ["Si", 0.9979, 0.0327, 0.9971], ["Si", 0.2971, 0.1247, 0.9977], ["Si", 0.2017, 0.4005, 0.0075], ["Si", 0.4997, 0.5009, 0.0083], ["Si", 0.3934, 0.7731, 0.9931], ["Si", 0.6924, 0.875, 0.9961], ["Si", 0.5981, 0.228, 0.9963], ["Si", 0.8972, 0.3115, 0.0054], ["Si", 0.8022, 0.5883, 0.0069], ["Si", 0.0983, 0.6733, 0.9943], ["O", 0.6408, 0.1702, 0.9474], ["O", 0.3179, 0.3413, 0.7079], ["Tm", 0.6086, 0.7454, 0.5554], ["O", 0.5363, 0.4712, 0.7866], ["Tm", 0.1635, 0.0713, 0.8916], ["O", 0.0853, 0.5726, 0.8556], ["O", 0.7585, 0.7222, 0.9778], ["O", 0.2802, 0.7513, 0.4764], ["O", 0.0808, 0.3406, 0.4702], ["O", 0.2352, 0.1555, 0.6015], ["O", 0.3783, 0.5613, 0.8701], ["O", 0.2424, 0.9088, 0.8509], ["O", 0.8914, 0.3398, 0.5172], ["O", 0.1744, 0.4312, 0.5614], ["Tm", 0.8436, 0.0556, 0.738], ["O", 0.6895, 0.4589, 0.6938], ["O", 0.5113, 0.5446, 0.5589], ["O", 0.6679, 0.9234, 0.944], ["Tm", 0.8109, 0.0919, 0.5377], ["O", 0.0412, 0.2798, 0.8804], ["Tm", 0.4436, 0.0989, 0.5849], ["O", 0.1636, 0.5268, 0.9744], ["O", 0.5753, 0.7886, 0.8261], ["Tm", 0.2787, 0.6416, 0.5578], ["O", 0.3506, 0.4495, 0.4709], ["O", 0.6227, 0.7251, 0.6317], ["Tm", 0.6658, 0.3934, 0.5359], ["O", 0.62, 0.1912, 0.5549], ["O", 0.2397, 0.2712, 0.9763], ["O", 0.0377, 0.7104, 0.9436], ["Tm", 0.5068, 0.0699, 0.9024], ["Tm", 0.8719, 0.3559, 0.6585], ["O", 0.6388, 0.174, 0.7443], ["O", 0.0441, 0.9659, 0.9496], ["O", 0.0788, 0.2641, 0.6696], ["O", 0.915, 0.9716, 0.8632], ["Tm", 0.4696, 0.1753, 0.6987], ["O", 0.067, 0.6306, 0.4979], ["O", 0.3316, 0.0548, 0.9501], ["O", 0.4611, 0.2937, 0.63], ["Tm", 0.5379, 0.9776, 0.789], ["Tm", 0.2427, 0.3893, 0.8572], ["O", 0.4858, 0.6875, 0.7111], ["Tm", 0.5898, 0.5801, 0.8465], ["Tm", 0.555, 0.4991, 0.6331], ["O", 0.7087, 0.8884, 0.7518], ["Tm", 0.3649, 0.5245, 0.7445], ["O", 0.0111, 0.0622, 0.4995], ["O", 0.8771, 0.794, 0.6752], ["O", 0.6185, 0.5285, 0.4707], ["O", 0.7607, 0.4514, 0.5974], ["Tm", 0.8094, 0.81, 0.8159], ["O", 0.7652, 0.4001, 0.8516], ["Tm", 0.7317, 0.9294, 0.6404], ["O", 0.9584, 0.1417, 0.5866], ["O", 0.8165, 0.9431, 0.4727], ["O", 0.2003, 0.4228, 0.7878], ["Tm", 0.7065, 0.6821, 0.7147], ["O", 0.3382, 0.1939, 0.8707], ["O", 0.9412, 0.1807, 0.9752], ["O", 0.7366, 0.2393, 0.4697], ["O", 0.946, 0.423, 0.7316], ["O", 0.6394, 0.0809, 0.8443], ["O", 0.2666, 0.0979, 0.5032], ["O", 0.1827, 0.6603, 0.7304], ["O", 0.8, 0.6332, 0.5094], ["Tm", 0.8389, 0.1823, 0.8551], ["O", 0.7943, 0.6101, 0.7799], ["O", 0.3708, 0.0223, 0.7435], ["O", 0.0642, 0.0572, 0.727], ["O", 0.7352, 0.9172, 0.5701], ["O", 0.0019, 0.8083, 0.7813], ["Tm", 0.0694, 0.0633, 0.6464], ["O", 0.8953, 0.2103, 0.7869], ["Tm", 0.237, 0.7223, 0.8866], ["Tm", 0.8713, 0.8456, 0.9196], ["O", 0.8526, 0.4526, 0.974], ["O", 0.5516, 0.8438, 0.4742], ["O", 0.5177, 0.0067, 0.6487], ["O", 0.804, 0.6775, 0.8779], ["Tm", 0.9206, 0.4924, 0.8931], ["O", 0.329, 0.5895, 0.6323], ["O", 0.4142, 0.8319, 0.5741], ["O", 0.0934, 0.7157, 0.5866], ["O", 0.0177, 0.4974, 0.6342], ["Tm", 0.0722, 0.6948, 0.6591], ["O", 0.3354, 0.8115, 0.9439], ["O", 0.5397, 0.3744, 0.9767], ["O", 0.4668, 0.6296, 0.9771], ["Tm", 0.0296, 0.5865, 0.7787], ["Tm", 0.406, 0.8018, 0.6525], ["Tm", 0.7356, 0.3798, 0.7681], ["O", 0.8355, 0.1114, 0.6684], ["Tm", 0.2357, 0.373, 0.6332], ["O", 0.2001, 0.8813, 0.6692], ["Tm", 0.1169, 0.218, 0.5407], ["Tm", 0.1069, 0.2734, 0.7415], ["O", 0.4803, 0.1577, 0.4701], ["Tm", 0.1847, 0.8904, 0.7476], ["Tm", 0.9709, 0.5437, 0.5606]]}, "definitions": "The barrier for holes is the channel's valence edge less the insulator's, and that for electrons is the insulator's conduction edge less the channel's. By our own rule, the glass's valence edge passes over one filled level for every 20 anions, which in oxides usually puts it 0.2 to 0.7 eV under the highest, and with nitrogen can put it further. Its conduction edge passes over up to as many empty levels that are spread over fewer than ten atoms.", "run_times": ["r²SCAN and HSE06 on the channel's crystal in our DFT code (8 atoms): 9 s on 16 vCPUs (AMD EPYC).", "melt, quench and vibrations of the glass with PET-MAD, 6 runs (100 atoms): 1,040 to 2,305 s each on 4 vCPUs (AMD EPYC, Intel Xeon).", "r²SCAN relaxation of the glass in our DFT code, 6 runs (100 atoms): 101 to 878 s each on 16 vCPUs (AMD EPYC, Intel Xeon).", "levels of the glass in our DFT code, once with HSE06 and twice with dielectric-dependent PBE0, 6 runs (100 atoms): 205 to 472 s each on 16 vCPUs (AMD EPYC, Intel Xeon).", "melt and quench of the insulator on the channel with PET-MAD, 10 runs (230 atoms): 576 to 1,562 s each on 16 vCPUs (AMD EPYC, Intel Xeon).", "r²SCAN relaxation of the stack in our DFT code, 10 runs (230 atoms): 141 to 214 s each on 16 vCPUs (AMD EPYC, Intel Xeon)."]}